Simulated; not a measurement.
{"formula": "Ba3Sb2O", "space_group": "Pbam", "property": "point defect", "of": {"defect": "N on O's site"}, "method": {"name": "r²SCAN+rVV10 supercell at one k-point, searched from several starting structures in PBEsol, relaxed in VASP, given its energies by single points in our DFT code, corrected for its size, and set against HSE06's band edges", "program": "VASP 6.6.1 for the supercells' structures, with our DFT code for their energies, our DFT code for the band edges and the permittivity, and pydefect 0.10.1 for the correction", "known_error": "Twenty-four acceptors' levels were 0.26 eV from measured ones on average, and mostly too deep, and localised holes were up to 0.8 eV too deep; formation energies were 0.5 eV off for Schottky and Frenkel pairs, nearly all in halides, and a like calculation of neutral oxygen vacancies was 0.8 eV off. All those tests but the oxygen vacancies' had VASP's energies for the supercells, and not our DFT code's. The cells weren't relaxed again in our DFT code, which would usually change the energies only slightly. A capture's relaxation and emission peak are more sensitive to that."}, "notes": ["Charges from +1 to −1 were calculated, in a supercell of 48 atoms whose images lie 10.2 Å apart. There, at one mean-value k-point, away from Γ, VASP relaxed ten defect structures with PBEsol, and then, with r²SCAN+rVV10, the best at each charge that the defect held. A relaxation stops, often at its first step in the second functional, once it is predicted to gain under 4 meV more in the first or 8 meV in the second, and that gain is counted. One that runs out of steps may have up to 50 meV left. The size correction (after Kumagai and Oba) uses a static permittivity of 15.3 to 17.3 by axis.", "N₂ and O₂ are taken as no richer than at 1000 K and 1 bar, and all else is at 0 K.", "Only the nearest neighbours are listed, so longer bonds may be left out.", "The remaining notes are on the crystal's structure and ground state.", "Without spin–orbit coupling, a narrow gap in r²SCAN+rVV10 of a compound of Sb, Te, Hg or Tl can be too wide as well as too narrow."], "caution": "Some of these results are doubtful; see the notes after them.", "values": {"host_band_gap_eV": 0.95, "stable_charges": null, "transition_levels": [{"charges": "0/-1", "above_valence_band_eV": null, "below_conduction_band_eV": null}], "formation_energy_with_fermi_level_at_valence_band_top_eV": {"0": 2.25, "-1": 2.66}, "formation_energy_with_fermi_level_in_mid_gap_eV": 2.19, "growth_for_these_energies": {"favours_the_defect": "most", "chemical_potentials_from_elements_at_0_K_eV": {"N": -1.03, "O": -3.81}, "in_equilibrium_with": ["N₂ gas at 1000 K and 1 bar", "solid Ba₄Sb₂O (structure by analogy)", "solid Ba₅Sb₄ from the Materials Project"]}, "unpaired_electrons": {"0": 1, "-1": 0}, "capture_of_a_carrier": {"charge_before": 0, "captures": "electron", "zero_phonon_line_eV": 0.54, "relaxation_energy_eV": 0.33, "mean_phonon_energy_meV": 27, "huang_rhys_factor": 12.4, "classical_barrier_to_nonradiative_capture_eV": 0.03, "emission_peak_if_radiative_eV": null, "emission_width_at_300_K_eV": null}}, "structure": {"cell": {"a": 12.45, "b": 12.689, "c": 5.087}, "sites": [["Ba", "4g", 0.0289, 0.1734, 0], ["Ba", "4g", 0.1812, 0.5157, 0], ["Ba", "4h", 0.2445, 0.7391, 0.5], ["Sb", "4h", 0.0121, 0.3879, 0.5], ["Sb", "4h", 0.1121, 0.9785, 0.5], ["O", "4g", 0.2299, 0.1942, 0]], "relaxed_in": "r²SCAN+rVV10", "starting_structure": "a measured one from the Crystallography Open Database"}, "ground_state": {"method": "r²SCAN+rVV10", "program": "our DFT code", "energy_above_hull_meV_per_atom": 0, "magnetic_order": "none"}, "notes_on_the_results": {"notes": ["Aligned by the mean electrostatic potential, HSE06's valence-band top lies 0.20 eV below r²SCAN+rVV10's, and its conduction-band bottom 0.17 eV above r²SCAN+rVV10's, whose gap is 0.59 eV with the supercell's settings. These values leave out spin–orbit coupling, which narrows the ground state's gap by 0.05 eV. Unless it is said below, a deep level stays put while those edges move, so its depth changes by that edge's shift.", "The formation energies and levels are from single points in our DFT code with r²SCAN+rVV10, at the same k-point, on the structures that VASP relaxed: the perfect cell's and the defect's at charges of +1, 0 and −1, and also as the trapped hole distorts it. The elements' energies are our DFT code's too, as the chemical potentials are. The structures, the spins, the orbitals that decide which states count and the relaxation that follows a capture are VASP's. So are r²SCAN's own gap and band edges above.", "At the level (0/−1) the hole is localised on a single N (one with 4 Ba neighbours). Its energy is taken from the orbital that it empties, in the distorted cell with that orbital filled, since r²SCAN would spread it out, and moves with the valence-band top from r²SCAN to HSE06. It isn't known whether the defect can turn positive, since no starting structure put a second hole into the first one's distortion.", "At a charge of −1, it has 4 Ba at 2.55 to 2.60 Å, where O had 4 Ba at 2.52 to 2.63 Å. At a charge of 0 the defect has the localised hole. 58% of its orbital is on one N, with 21% in all on two Ba and 8% on one O, up to 5.1 Å away. The N's 4 bonds to Ba, of 2.55 to 2.60 Å, change by between −0.02 and +0.19 Å. The N moves 0.19 Å relative to those neighbours.", "At a charge of 0 the defect can capture an electron from the conduction-band bottom, which frees 0.54 eV. The atoms then move, by 2.7 amu^½ Å in mass-weighted distance, and give 0.33 eV to phonons, so the emission peaks at 0.21 eV. Of that relaxation, 0.10 eV is the correction for the cell's size, mostly for the ions' polarisation beyond it. The motion and its forces are only those within the cell. By the forces that set off that motion, the phonons' mean energy is 27 meV, and so the Huang–Rhys factor is 12. That makes the band 0.22 eV wide at half its height in the cold, and 0.32 eV at 300 K. The two states' parabolas cross 0.03 eV up, which is the classical barrier to capture without light. Any error in HSE06's gap passes into these energies. Stiff modes rule the phonons' mean energy, so the Huang–Rhys factor is a lower bound. By these energies so much of what the capture frees goes to phonons that it would hardly give light, so its peak and width are only for information. In our tests in GaN, this method's emission peaks were 0.15 to 0.9 eV too low.", "With two or more holes, this defect may have a lower structure than the search found, since the atoms around it can then bond or move in more ways than were tried. So the values that this is likeliest to change aren't given, and the others are for the structures that were found."]}, "run_times": {"this_property": ["Our DFT code, r²SCAN single point (24 atoms, 12 k-points): 23 s on 4 vCPUs (AMD EPYC).", "Our DFT code, r²SCAN single point (24 atoms, 72 k-points): 17 s on 16 vCPUs (AMD EPYC).", "Our DFT code, r²SCAN single point with band energies, 4 runs (24 atoms, 32 k-points): from 22 s (bands at 34 k-points) to 46 s (bands at 67 k-points) on 16 vCPUs (AMD EPYC), summing to 1.9 min.", "Our DFT code, HSE06 single point with band energies (24 atoms, 8 k-points, bands at 4 k-points): 3.8 min on 32 vCPUs (AMD EPYC).", "Our DFT code, r²SCAN single point with band energies (24 atoms, 32 k-points, bands at 4 k-points): 16 s on 16 vCPUs (AMD EPYC).", "Our DFT code, r²SCAN DFPT Γ-point phonons, permittivity and Born charges with their ground state (24 atoms, 72 k-points, further k-points of its own for the field's response): 7.5 min on 16 vCPUs (AMD EPYC).", "pydefect, finite-size charge corrections, 30 runs: 2 to 5 s each on 4 vCPUs, summing to 84 s.", "Our DFT code, r²SCAN+rVV10 single point, 5 runs (48 atoms, 1 k-point): from 35 s (charged cell) to 64 s (spin-polarised) on 4 vCPUs (Intel Xeon), summing to 4.3 min.", "Our DFT code, r²SCAN+rVV10 single point with band energies, 2 runs (24 atoms, 32 k-points): 1.7 min (bands at 12 k-points) and 1.9 min (bands at 4 k-points) on 4 vCPUs (Intel Xeon).", "Its runs, timed or not, include those on the perfect crystal, and any on an element, but not those behind its hull of competing phases."]}}